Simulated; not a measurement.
{"formula": "Cu2MgSiTe4", "space_group": "I-42m", "property": "surface energy and band edges", "of": {"face": "(1 0 1)", "terminations": ["half a plane of Mg, with Te at 0.73 Å beneath it as cut", "half a plane of Mg, with Te at 0.73 Å beneath it as cut"]}, "method": {"name": "r²SCAN+rVV10 on a slab, with HSE06 for the band edges that are marked so", "program": "dft", "known_error": "In our tests on ten faces, ionisation energies were on average 0.4 eV off in HSE06 and 0.8 in r²SCAN, and up to 1.1 and 1.7 too low (MgO), and seven faces' affinities 0.3 and 0.4 eV off on average, and up to 0.9 and 1.2; the surface energy is untested."}, "notes": ["The band edges are the crystal's own, and leave out the face's states in the gap, which either side may hold.", "The cut leaves half of one plane on each side, and a face that ends in a whole plane can have very different values.", "The cut breaks 4.9 Cu–Te (2.56 Å) and 4.9 Mg–Te (2.80 Å) bonds per nm², for the two new faces together.", "The slab's two sides end in the same planes, but their atoms may lie differently, so its energy and stress are their means, and any pair of numbers has one for each.", "The slab is bare and stoichiometric. A learned potential (PET-OMat) chose its cut and starting positions, from which r²SCAN+rVV10 relaxed it, with its middle held. A reconstruction may have been missed.", "The remaining notes are on the crystal's structure and ground state.", "r²SCAN+rVV10 puts Cu's and Ag's filled d levels too high, so such a compound's gap is typically 0.6 to 1.1 eV too narrow, and can close.", "With spin–orbit coupling a gap in r²SCAN+rVV10 is usually too narrow, so it needn't be nearer the real one than the gap without."], "caution": "Some of these results are doubtful; see the notes after them.", "values": {"mean_surface_energy_J_per_m2": 0.53, "ionisation_energy_eV": [5.16, 5.18], "electron_affinity_eV": [4.14, 4.15], "ionisation_energy_hse06_eV": [5.6, 5.61], "electron_affinity_hse06_eV": [4.03, 4.04], "filled_surface_states_above_valence_top_eV": 0.24, "mean_tensile_surface_stress_averaged_over_directions_N_per_m": -0.2, "outer_atoms_move_out_from_slab_middle_A": [{"Mg": -2.26}, {"Mg": -2.26}]}, "structure": {"cell": {"a": 6.11, "c": 11.741}, "sites": [["Cu", "4d", 0, 0.5, 0.25], ["Mg", "2a", 0, 0, 0], ["Si", "2b", 0, 0, 0.5], ["Te", "8i", 0.232, 0.232, 0.3667]], "relaxed_in": "r²SCAN+rVV10", "starting_structure": "a calculated one, made by putting other elements into a structure from the Materials Project or the Crystallography Open Database and relaxing it with the learned potential PET-OMat", "slab": {"atoms": 64, "thickness_A": 21.7, "surface_cell": {"a": 7.29, "b": 11.3, "gamma": 101.1}}}, "ground_state": {"method": "r²SCAN+rVV10", "program": "dft", "energy_above_hull_meV_per_atom": 25, "magnetic_order": "none"}, "notes_on_the_results": {"notes": ["Relaxing forms new Cu–Mg bonds of 2.60 Å.", "It moves Mg atoms by up to 2.6 Å, so the values are of a face that has rearranged, and may no longer end as it was cut.", "The values leave out spin–orbit coupling, which takes the crystal's gap from 1.02 to 0.87 eV, and can move both band edges.", "Another cut of this face gives 0.55 J/m²."]}, "run_times": {"this_property": ["The learned potential PET-OMat, first guess at the structure, which DFT may not use (8 atoms): 9 s on 4 vCPUs (Intel Xeon).", "The learned potential PET-OMat, screening and relaxations of candidate slabs, 3 runs (at most 128 atoms): from 53 s (1 face) to 5.1 min (13 faces) on 16 vCPUs (AMD EPYC), summing to 6.9 min.", "r²SCAN+rVV10 relaxation in a fixed cell, 2 runs (cell with vacuum, 5 steps): 14 s (24 atoms, 9 k-points) and 66 s (48 atoms, 6 k-points) on 16 vCPUs.", "r²SCAN+rVV10 single point, 4 runs: from 18 s (8 atoms, 80 k-points) to 1.9 min (24 atoms, 16 k-points, cell with vacuum) on 4 vCPUs, summing to 4.8 min.", "r²SCAN+rVV10 relaxation in a fixed cell, 9 runs (cell with vacuum): from 16 s (32 atoms, 9 k-points, 2 steps) to 1.8 min (64 atoms, 6 k-points, 5 steps) on 16 vCPUs (AMD EPYC), summing to 7.8 min.", "r²SCAN+rVV10 single point, 16 runs: from 17 s (24 atoms, 9 k-points, cell with vacuum) to 3.5 min (64 atoms, 40 k-points, cell with vacuum) on 16 vCPUs (AMD EPYC), summing to 14 min.", "r²SCAN+rVV10 single point, 6 runs: from 10 s (8 atoms, 54 k-points) to 45 s (48 atoms, 2 k-points, cell with vacuum) on 4 vCPUs (AMD EPYC), summing to 2.8 min.", "r²SCAN+rVV10 single point with band energies, 4 runs (cell with vacuum): from 30 s (32 atoms, 16 k-points, bands at 16 k-points) to 3.2 min (64 atoms, 12 k-points, bands at 17 k-points) on 16 vCPUs (AMD EPYC), summing to 7.4 min.", "r²SCAN+rVV10 single point with band energies, 2 runs (8 atoms, bands at 1 k-point): 8 s (32 k-points) and 10 s (75 k-points) on 4 vCPUs (AMD EPYC).", "HSE06 single point with band energies (8 atoms, 75 k-points, bands at 4 k-points): 23 s on 16 vCPUs (AMD EPYC).", "HSE06 single point, 5 runs (cell with vacuum): from 20 s (24 atoms, 4 k-points) to 4.9 min (48 atoms, 6 k-points) on 16 vCPUs (AMD EPYC), summing to 8.8 min.", "Together these used 13 vCPU-hours.", "These runs were for 5 cuts of its faces together."]}}